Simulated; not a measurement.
{"formula": "Nb3C2As", "space_group": "P6_3/mmc", "property": "Bader charges", "method": {"name": "r²SCAN, with Bader's analysis of the density", "program": "our DFT code", "known_error": "In our tests on over 100 crystals, our DFT code's and VASP's mean charges of an element differed by 0.01 e in the median, and by about 0.3 e at most, in perchlorates, where our DFT code's match a calculation with all the electrons."}, "notes": ["Sites are numbered by element in the order of the structure's list, and are given only where an element's atoms differ by 0.05 e or more.", "A Bader charge is not an oxidation state: in a salt it's usually smaller, and in an alloy it also counts how the atoms share the space.", "Our own script averages the atoms' charges, and gives any maximum of the density on a bond between two like atoms of a non-metal or metalloid to those atoms.", "Electrons between the atoms, as in an electride, count as an atom's unless the density has a maximum there."], "structure": {"cell": {"a": 3.257, "c": 17.36}, "sites": [["Nb", "2a", 0, 0, 0], ["Nb", "4f", "1/3", "2/3", 0.1397], ["C", "4f", "1/3", "2/3", 0.5748], ["As", "2b", 0, 0, 0.25]], "relaxed_in": "r²SCAN", "starting_structure": "a calculated one from the Open Quantum Materials Database"}, "values": {"mean_charges_e": {"Nb": 1.59, "C": -1.85, "As": -1.08}, "charges_of_unlike_sites_e": {"Nb1": 1.75, "Nb2": 1.51}, "mean_basin_volumes_Å3": {"Nb": 12.0, "C": 11.8, "As": 20.0}}, "ground_state": {"method": "r²SCAN", "program": "our DFT code", "energy_above_hull_meV_per_atom": 62, "magnetic_order": "none"}, "run_times": {"this_property": ["Our DFT code, r²SCAN single point with Bader charges (12 atoms, 675 k-points): 32 s on 4 vCPUs (Intel Xeon)."]}}